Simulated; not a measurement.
{"formula": "Si", "space_group": "Fd-3m", "property": "point defect", "of": {"defect": "Sr on Si's site"}, "method": {"name": "HSE06 supercell at one k-point, with the atoms relaxed from where r²SCAN left them after a search in PBEsol, and corrected for its size, with r²SCAN's changes of energy in a larger supercell of 256 atoms", "program": "VASP 6.6.1, with our DFT code for the band gap and the permittivities, our DFT code for the step to the valence-band top, and pydefect 0.10.1 for the correction", "known_error": "This sort of defect wasn't checked systematically, but donors' levels deeper than 0.1 eV were 0.3 eV from measured ones on average, and anion vacancies' 0.5 eV; those tests had no larger supercell and no relaxation in the hybrid. This method failed a later check on impurities of many sorts, though it would have passed without the cases in Ge. It missed 11 of 52 measured levels, and we allowed at most a fifth. With each missed one put at a band edge, it was off by 17% of the gap on average, and a guess of mid-gap by 24%. That leaves out 54 more, which it hadn't settled or hadn't been run for. Of the 33 in hosts other than Ge it missed 2, and was off by 9%, against that guess's 24%. Any check of this hybrid's levels against measurement, here or in the notes, used r²SCAN's step from the supercell's highest filled level to the valence-band top. None was repeated with the hybrid's own step, which is used here. That step is calculated in our DFT code, and is taken to be the same in VASP. None of our checks against measurement used the larger supercell that is used here, or its k-point."}, "caution": "Some of these results are doubtful; see the notes after them.", "structure": {"origin_choice": 2, "cell": {"a": 5.444}, "sites": [["Si", "8a", 0.125, 0.125, 0.125]], "relaxed_in": "r²SCAN", "starting_structure": "a measured one from the Crystallography Open Database"}, "values": {"host_band_gap_eV": 1.15, "stable_charges": null, "transition_levels": [{"charges": "+1/0", "above_valence_band_eV": 0.43, "below_conduction_band_eV": 0.72}, {"charges": "0/-1", "above_valence_band_eV": 0.65, "below_conduction_band_eV": 0.5}, {"charges": "-1/-2", "above_valence_band_eV": null, "below_conduction_band_eV": null}]}, "measured": ["Measured on Si (Fd-3m): defect level below the conduction band 0.62 eV (for Sr, donor).", "Measured on Si (Fd-3m): defect level below the conduction band 0.28 eV (for Sr, donor)."], "ground_state": {"method": "r²SCAN", "program": "our DFT code", "energy_above_hull_meV_per_atom": 0, "magnetic_order": "none"}, "notes_on_the_results": {"notes": ["Charges from +2 to −2 were calculated, in a supercell of 54 atoms whose images lie 11.5 Å apart. There, at one mean-value k-point, away from Γ, VASP relaxed 16 defect structures with PBEsol, and then, with r²SCAN, the best at each charge that the defect held. A relaxation stops, often at its first step in the second functional, once it is predicted to gain under 4 meV more in the first or 8 meV in the second, and that gain is counted. One that runs out of steps may have up to 50 meV left. The size correction (after Kumagai and Oba) uses a static permittivity of 11.7.", "VASP then relaxed the perfect cell and five of the defect's structures in HSE06, on the same lattice. The perfect cell's atoms hardly moved. The valence-band top is the perfect cell's highest level, moved by HSE06's own step from its k-point to the true top, and the gap of 1.1 eV is HSE06's by our DFT code. The step from the perfect cell's highest filled level to the valence-band top is 0.23 eV, by two HSE06 runs in our DFT code on r²SCAN's structures: the perfect supercell at its one k-point, and the crystal's own cell on a k-mesh. Having only one k-point shifts that level, usually downwards through the exact exchange, and counting the step from it cancels that error.", "With r²SCAN, VASP also relaxed the states that come within 1 eV of being stable in a larger supercell, of 256 atoms whose images lie 18.9 Å apart, and corrected them likewise. That changed their energies by +0.58 eV at +2, +0.62 eV at +1, +0.71 eV at 0, +0.32 eV at −1 and −0.03 eV at −2. That cell is body-centred cubic, and its one k-point, the zone's corner P, at (¼, ¼, ¼), keeps the whole symmetry of a tetrahedral site. The first cell's k-point doesn't, and so it splits degenerate levels, and can lower a defect's energy and distort it falsely. So a distortion that is described here may be partly or wholly false. HSE06 wasn't run in that cell, and its energies at those charges are given the same changes. A still larger cell might move a level by up to as much again, either way.", "Only one spin was run at each charge in the larger supercell. At a charge of 0, a state with more unpaired electrons may lie as low there or lower, and would then move any level beside that charge. So near a band edge, and at so high a charge, (−1/−2) may not lie in the gap at all, given the error of the correction for the cell's size. That leaves the list of stable charges and the level (−1/−2) unsettled.", "As the Fermi level rises through the gap, the defect's charge seems to go from +1 to 0, then −1, then −2. (+1/0) lies 0.43 eV above the valence-band top and 0.72 eV below the conduction-band bottom. (0/−1) lies 0.65 eV above the valence-band top and 0.50 eV below the conduction-band bottom. (−1/−2) isn't settled, and came out 1.00 eV above the valence-band top and 0.15 eV below the conduction-band bottom.", "At a charge of −2, it has 10 Si at 2.97 to 3.49 Å, where Si had 4 Si at 2.36 Å, and lies 1.2 Å off the site, and 2 Si atoms have moved 1.2 Å away from the defect's site. At a charge of −1, with one unpaired electron and 61% of the atoms' spin on four Si, it has 10 Si at 2.94 to 3.46 Å, where Si had 4 Si at 2.36 Å, and lies 1.2 Å off the site, and 2 Si atoms have moved 1.1 Å away from the defect's site. At a charge of 0, it has 10 Si at 2.82 to 3.41 Å, where Si had 4 Si at 2.36 Å, and lies 1.2 Å off the site, and 2 Si atoms have moved 0.9 Å away from the defect's site. At a charge of +1, with one unpaired electron and 65% of the atoms' spin on four Si and one Sr, it has 8 Si at 2.81 to 3.26 Å, where Si had 4 Si at 2.36 Å, and lies 1.2 Å off the site, and 2 Si atoms have moved 0.9 Å away from the defect's site.", "The defect's own relaxation in HSE06 gained 0.01 eV at +2, 0.01 eV at +1, 0.01 eV at 0, 0.01 eV at −1 and 0.01 eV at −2.", "No figures are given for its capture of a hole at a charge of −1, since the atoms' relaxation between the two charges was calculated only in the first supercell, whose k-point can distort them falsely.", "Each charge's spin was chosen at a k-point that splits degenerate levels, and in PBEsol unless another came close there, so a higher one may be the true one. At a charge of +1 and 0 the larger supercell changed the energy by far more than is usual, which may come from the first cell's k-point or from a change of structure, so the energies and levels there are less sure. Only the nearest neighbours are listed, so longer bonds may be left out.", "The charge 0 is stable by only 0.11 eV, which is within this method's error, so it may not be stable at all.", "The remaining notes are on the crystal's structure and ground state.", "At its size, the gap in r²SCAN is typically 20 to 40% too narrow, by our tests, and can be under half the real one."]}, "run_times": {"this_property": ["Our DFT code, r²SCAN single point (2 atoms, 6×6×6 k-mesh): 5 s on 4 vCPUs (Intel Xeon).", "Our DFT code, HSE06 single point with band energies (2 atoms, 7×7×7 k-mesh, bands at 3 k-points): 4 s on 16 vCPUs (Intel Xeon).", "Our DFT code, r²SCAN single point with band energies (2 atoms, 432 k-points, bands at 4 k-points): 5 s on 4 vCPUs (Intel Xeon).", "Our DFT code, r²SCAN DFPT Γ-point phonons, permittivity and Born charges with their ground state (2 atoms, 7×7×7 k-mesh, 12×12×12 k-mesh for the density and further k-points of its own for the field's response): 14 s on 4 vCPUs (Intel Xeon).", "pydefect, finite-size charge corrections, 26 runs: 1 to 5 s each on 4 vCPUs (AMD EPYC), summing to 61 s.", "Our DFT code, HSE06 single point of the perfect supercell for the step to the valence-band top (54 atoms, 1 k-point): 16 s on 16 vCPUs (Intel Xeon).", "Our DFT code, HSE06 single point with band edges for the step to the valence-band top (2 atoms, 576 k-points): 12 s on 16 vCPUs (Intel Xeon).", "Its runs, timed or not, include those on the perfect crystal, and the semilocal search for the defect's structures."]}}